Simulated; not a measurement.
{"formula": "Sr2CoPtO6", "space_group": "P-1", "property": "phonon spectrum", "method": {"name": "harmonic phonons by finite displacements in r²SCAN+U", "program": "Our DFT code for the forces and phonopy 4.13 for the interpolation, with our own scripts for the force constants and sums", "known_error": "In our tests of r²SCAN, 11 of 136 crystals with a measured structure had an imaginary mode, and in 7 crystals whose lowest mode was at 20i to 73i cm⁻¹, VASP's lay within 9 cm⁻¹ of it."}, "notes": ["The force constants are from frozen waves at 8 distinct wavevectors, on a superlattice that is at least 10 Å across. The softest waves were calculated again with more k-points.", "The electrons are smeared by 0.15 eV, which weakens any anomaly that comes from the Fermi surface.", "The zone's boundary is listed only where a wave doubles the cell.", "r²SCAN can invent an imaginary mode in a magnetic metal: in our test it gave a stable ferromagnet (hcp Co) a large one, in two programs.", "The k-points can move a metal's low modes far: in our tests a denser mesh raised one by half in one metal, and made a large imaginary one real in another.", "The dispersion's lines are in the reciprocal axes of the conventional cell, and run from Γ up to the wave that doubles the primitive cell. A point with * is interpolated, which is least sure for the lowest branches, and can make a real mode imaginary.", "A negative frequency is an imaginary one.", "Wavevectors q are in the reciprocal axes of the conventional cell.", "The values leave out spin–orbit coupling.", "The remaining notes are on the crystal's structure and ground state.", "The magnetic orders were compared without spin–orbit coupling, which is strong on Pt, and can change which is lowest.", "r²SCAN+U can choose the wrong magnetic order, or give one to a crystal that really has none."], "caution": "Some of these results are doubtful; see the notes after them.", "structure": {"cell": {"a": 5.492, "b": 5.508, "c": 5.524, "alpha": 118.78, "beta": 91.59, "gamma": 118.53}, "sites": [["Sr", "2i", 0.2531, 0.505, 0.7538], ["Co", "1a", 0, 0, 0], ["Pt", "1f", 0.5, 0, 0.5], ["O", "2i", 0.1953, 0.9456, 0.6894], ["O", "2i", 0.2781, 0.0023, 0.2145], ["O", "2i", 0.2811, 0.5083, 0.2243]], "relaxed_in": "r²SCAN+U (U = 2.3 eV on Co)", "starting_structure": "a calculated one from the Alexandria database"}, "values": {"has_imaginary_modes": true, "most_imaginary_frequency_cm-1": -44, "most_imaginary_at": "q = (1/2, 0, 1/2)", "highest_frequency_cm-1": 714, "optical_frequencies_at_gamma_cm-1": [72, 74, 133, 140, 140, 141, 151, 156, 194, 197, 211, 241, 260, 272, 308, 313, 327, 333, 355, 358, 370, 565, 572, 572, 583, 598, 709], "frequencies_at_zone_boundary_cm-1": {"q = (1/2, 0, 1/2)": [-44, 78, 104, 113, 116, 121, 132, 134, 147, 153, 197, 200, 203, 252, 253, 261, 277, 308, 309, 310, 323, 374, 375, 396, 532, 562, 566, 577, 589, 691], "q = (1/2, 0, 0)": [59, 74, 92, 101, 112, 120, 131, 148, 159, 169, 179, 193, 204, 232, 236, 250, 275, 296, 305, 312, 326, 355, 366, 401, 539, 562, 574, 582, 647, 710], "q = (0, 0, 1/2)": [69, 70, 86, 105, 114, 116, 131, 140, 162, 181, 186, 199, 208, 227, 228, 249, 279, 291, 313, 318, 322, 357, 358, 409, 540, 556, 570, 586, 645, 711], "q = (0, 1/2, 1/2)": [70, 84, 93, 101, 119, 121, 141, 149, 164, 177, 188, 196, 203, 235, 251, 266, 272, 290, 298, 326, 336, 347, 364, 388, 542, 556, 572, 582, 640, 709], "q = (1/2, 1/2, 0)": [71, 78, 94, 101, 117, 121, 145, 152, 169, 175, 180, 201, 210, 230, 245, 269, 273, 295, 302, 326, 341, 348, 351, 383, 547, 558, 573, 577, 643, 708], "q = (1/2, 1/2, 1/2)": [71, 94, 95, 103, 105, 116, 127, 130, 139, 159, 218, 231, 238, 243, 256, 277, 279, 293, 296, 306, 332, 348, 392, 409, 545, 557, 569, 577, 585, 681], "q = (0, 1/2, 0)": [83, 91, 96, 103, 111, 112, 124, 132, 154, 154, 183, 216, 220, 253, 255, 266, 275, 291, 296, 318, 336, 340, 389, 396, 531, 562, 571, 577, 590, 690]}, "dispersion_cm-1": {"(ζ, 0, 0)": {"ζ = 0": [0, 0, 0, 72, 74, 133, 140, 140, 141, 151, 156, 194, 197, 211, 241, 260, 272, 308, 313, 327, 333, 355, 358, 370, 565, 572, 572, 583, 598, 709], "ζ = 1/4*": [43, 54, 89, 98, 120, 121, 127, 131, 140, 145, 151, 195, 202, 230, 247, 256, 280, 295, 307, 318, 332, 356, 362, 385, 548, 565, 576, 580, 625, 710], "ζ = 1/2": [59, 74, 92, 101, 112, 120, 131, 148, 159, 169, 179, 193, 204, 232, 236, 250, 275, 296, 305, 312, 326, 355, 366, 401, 539, 562, 574, 582, 647, 710]}, "(0, ζ, 0)": {"ζ = 0": [0, 0, 0, 72, 74, 133, 140, 140, 141, 151, 156, 194, 197, 211, 241, 260, 272, 308, 313, 327, 333, 355, 358, 370, 565, 572, 572, 583, 598, 709], "ζ = 1/4*": [56, 61, 81, 105, 120, 125, 129, 133, 142, 147, 177, 178, 210, 226, 249, 264, 271, 299, 309, 318, 337, 350, 371, 384, 548, 567, 574, 580, 594, 701], "ζ = 1/2": [83, 91, 96, 103, 111, 112, 124, 132, 154, 154, 183, 216, 220, 253, 255, 266, 275, 291, 296, 318, 336, 340, 389, 396, 531, 562, 571, 577, 590, 690]}, "(0, 0, ζ)": {"ζ = 0": [0, 0, 0, 72, 74, 133, 140, 140, 141, 151, 156, 194, 197, 211, 241, 260, 272, 308, 313, 327, 333, 355, 358, 370, 565, 572, 572, 583, 598, 709], "ζ = 1/4*": [48, 53, 87, 102, 106, 120, 127, 133, 138, 154, 157, 199, 210, 222, 246, 256, 275, 301, 311, 324, 328, 346, 363, 392, 551, 561, 573, 584, 622, 712], "ζ = 1/2": [69, 70, 86, 105, 114, 116, 131, 140, 162, 181, 186, 199, 208, 227, 228, 249, 279, 291, 313, 318, 322, 357, 358, 409, 540, 556, 570, 586, 645, 711]}}, "density_of_states": {"bin_width_cm-1": 40, "percent_of_modes": [0, 5, 13, 13, 7, 9, 9, 11, 7, 6, 1, 0, 0, 6, 8, 2, 1, 3], "percent_imaginary": 0.1}, "mean_frequency_cm-1": null, "zero_point_energy_meV_per_atom": null, "vibrational_entropy_J_per_K_mol_atoms": null, "isochoric_heat_capacity_J_per_K_mol_atoms": null}, "ground_state": {"method": "r²SCAN+U", "program": "our DFT code", "energy_above_hull_meV_per_atom": 28, "magnetic_order": "ferromagnetic", "kind_of_order_is_decided_in_this_method": false}, "notes_on_the_results": {"notes": ["There are imaginary modes at 1 of the 8 wavevectors that were calculated. The lowest calculated mode is 44i cm⁻¹ at q = (1/2, 0, 1/2). It has 60% of its kinetic energy on O and 40% on Sr. O moves furthest. So the crystal, as calculated, would distort at 0 K, unless zero-point motion prevents it. Heat can make such a structure stable, which harmonic phonons can't show.", "The sums over the modes don't count as values, since they need every mode to be real. With every imaginary mode taken as a real one of the same size, the sums over the zone give a mean frequency of 290 cm⁻¹, a zero-point energy of 54.0 meV per atom, and at 298 K an entropy of 24.0 and a heat capacity of 20.6 J/(K·mol of atoms). The lowest gap in the spectrum runs from 410 to 531 cm⁻¹.", "It's calculated as a metal, without LO–TO splitting, so if the real crystal has a gap, the top of each band of modes may be too low.", "The forces are those of its calculated ferromagnetic order at 0 K.", "The remaining notes are on the crystal's structure and ground state.", "The magnetic order is undecided, since the lowest states are too close to rank with confidence.", "The crystal comes out as a metal with its U, which suits insulators: a U favours moments, and an order of charges or orbitals that would open a gap can be missed."]}, "run_times": {"this_property": ["Our DFT code, r²SCAN+U single point, 170 runs (spin-polarised): from 37 s (10 atoms, 8×8×8 k-mesh) to 5.6 min (20 atoms, 840 k-points) on 16 vCPUs, summing to 4.5 h.", "phonopy, phonon spectrum and thermal properties from given force constants (10 atoms): 2 s on 4 vCPUs (AMD EPYC).", "phonopy, phonon density of states from given force constants (10 atoms): 2 s on 4 vCPUs (AMD EPYC).", "phonopy, phonon dispersion from given force constants (10 atoms): 1 s on 4 vCPUs (AMD EPYC).", "Together these used 71 vCPU-hours."]}}